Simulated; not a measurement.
{"material": "amorphous SiO₂/largely crystalline HfO₂ with an oxide layer of 50% Sr and 50% Ta", "family": "dipole layers between amorphous silica and largely crystalline hafnia", "design": {"dopant": "Ta", "codopant": "Sr", "share": 50}, "added_cations_1e14_per_cm2": {"Sr": 3.63, "Ta": 3.63}, "method": "Learned potentials made this structure. NEP89 quenched the two films, and PET-MAD relaxed them, and then, with every mass set to 25 u, melted the middle of the stack at 5000 K, held it at 3200 K for 4.5 ps, cooled it to 1400 K in 9 ps and then to 100 K, and relaxed it. r²SCAN at 500 eV (PAW, Γ point, dipole correction) then relaxed it for up to 12 steps, towards 0.12 eV/Å. Atoms tagged 0 stayed where the potentials put them, and those tagged 2 moved as one body. The undoped stacks' and crystalline oxides' values were calculated beforehand in the DFT code, with the same PAW files. A threshold shift is the vacuum step of a blank, which is the same stack with a layer of HfO₂, less this stack's.", "check_against_measurements": "This method missed its check: for six elements, differences between mean shifts were 0.32 V off, where 0.25 was allowed and predicting no change gives 0.44. That supports a large change's direction, and not its size. The other quantities are unchecked. Measured with Sr alone, in other stacks: the most negative of five caps of unknown dose (Kirsch et al., Applied Physics Letters, 2008), whose shifts were 0.25 to 0.6 V in size (Sivasubramani et al., VLSI Symposium 2007).", "limits": "There is no silicon channel, gate metal or fixed charge, and the layer was put at the interface by hand. The potentials have no explicit long-range electrostatics. PET-MAD's energies favour large dipoles more than r²SCAN's do, so it probably exaggerates differences between layers. The slab's free faces can set its gap. The melt's height is fixed by an assumed volume for each oxide, which the added thickness mostly repeats.", "note": "This is one small glass. Its step scatters from glass to glass by 0.6 to 1.2 V, depending on the layer, so only the mean of many is a prediction. A state's shares are as the DFT code divides it among the atoms, and another division would give other shares.", "zero_of_the_shifts": "The blank only adds HfO₂ to HfO₂, which should shift nothing, yet its vacuum step lies 0.26 ± 0.05 V from that of the stack with no layer, for an unknown cause. So the zero of these shifts is unsure by about that much, and those from the blank were mostly more negative than the measured ones.", "threshold_shift_of_all_cells_V": {"mean": -0.627, "standard_error": 0.074, "cells": 128, "mean_from_the_stack_with_no_layer": -0.362}, "r2SCAN": {"vacuum_step_hafnia_less_silica_eV": -0.891, "slab_gap_eV": 3.655, "highest_filled_state_shares": {"O": 0.96, "Si": 0.0, "Hf": 0.02, "Ta": 0.01, "Sr": 0.01}, "lowest_empty_state_shares": {"O": 0.52, "Si": 0.43, "Hf": 0.0, "Ta": 0.0, "Sr": 0.05}, "threshold_shift_V": -1.495, "largest_force_left_eV_per_angstrom": 0.134, "dopants": {"Sr": {"effective_coordination_number": 5.14, "oxygen_bond_angstrom": 2.558, "share_of_its_oxygens_on_Si": 0.45, "share_of_its_oxygens_on_Hf": 0.5}, "Ta": {"effective_coordination_number": 4.74, "oxygen_bond_angstrom": 1.925, "share_of_its_oxygens_on_Si": 0.47, "share_of_its_oxygens_on_Hf": 0.26}}, "Si_O_Si_bridges": 40, "oxygens_on_one_Si": 16, "O_O_bonds": 0}, "structure_from_the_learned_potentials": {"cell_angstrom": [10.5, 10.5, 30.0], "elements": "O Si Si Si O O O Si O O O Si Si O Si O Si Si Si O Si O O Si O O O Si Si O O O O O Si O O Si O O Si O O O O Si O O Si O O O O Si O Si O O O Si Si O O Si O O O O O O O O Hf O O Hf O O O O Hf O O Hf Hf O Hf O O O Hf O Hf O O O O O Hf O Hf O O O Hf O O Hf O O Hf Hf O O Hf O O O O Hf Hf O O O O Hf O Hf O O Hf O O O Hf O O O Hf O Hf O O Hf Ta Ta O O O O Sr Sr O Ta O O O O O O O Sr Ta Sr O O", "tags": "1110001111100100011011100101100111000101100000110010101100000111001000012121221112122112221111122121211122121111212222112211112222121122222211211111111111111111111111", "positions_angstrom": [[3.986, 7.486, 10.176], [5.079, 6.272, 9.755], [7.382, 7.941, 10.29], [1.159, 3.825, 6.249], [6.919, 7.622, 6.265], [6.469, 1.469, 6.486], [10.302, 4.177, 10.232], [9.352, 3.484, 11.399], [7.621, 2.102, 16.923], [10.289, 0.34, 10.711], [4.165, 9.971, 11.446], [8.874, 3.632, 6.574], [10.361, 4.846, 8.75], [3.52, 8.556, 15.338], [3.841, 4.795, 6.053], [1.033, 4.197, 7.836], [7.846, 0.888, 7.163], [7.521, 1.307, 10.245], [5.795, 10.289, 11.585], [4.77, 3.497, 5.654], [9.316, 9.839, 11.602], [7.916, 7.014, 14.113], [8.336, 4.497, 15.865], [8.081, 8.376, 7.148], [1.217, 0.791, 8.486], [10.099, 9.811, 13.001], [1.856, 8.238, 7.666], [2.746, 2.845, 15.58], [3.513, 9.078, 10.278], [8.982, 2.022, 6.868], [10.392, 9.069, 9.118], [4.484, 6.156, 14.725], [6.526, 6.536, 10.551], [6.286, 8.992, 10.799], [2.26, 1.358, 7.383], [3.602, 4.779, 7.652], [3.718, 9.927, 8.876], [0.84, 10.234, 9.676], [2.317, 4.683, 5.46], [8.203, 2.726, 10.484], [3.47, 6.936, 15.8], [7.567, 8.204, 8.708], [1.594, 2.268, 6.234], [10.159, 4.002, 5.623], [4.715, 6.122, 5.731], [6.066, 3.047, 6.537], [5.431, 4.45, 16.584], [5.923, 1.215, 10.679], [0.318, 7.854, 8.142], [0.245, 6.421, 8.916], [1.4, 8.821, 16.945], [8.157, 9.908, 6.607], [3.974, 3.477, 14.608], [4.162, 3.597, 8.594], [10.188, 5.479, 14.397], [5.122, 4.657, 15.017], [7.372, 3.883, 6.012], [3.384, 2.216, 8.195], [7.768, 0.681, 8.749], [3.17, 9.232, 7.5], [5.41, 7.195, 6.741], [4.459, 4.689, 9.922], [8.745, 8.337, 11.14], [8.314, 3.543, 17.163], [5.585, 6.609, 8.256], [2.811, 0.039, 6.606], [1.967, 1.158, 12.531], [9.612, 7.793, 7.021], [8.996, 4.578, 7.897], [4.389, 8.449, 6.809], [5.712, 3.369, 8.109], [2.349, 3.908, 16.687], [4.055, 0.224, 24.111], [5.87, 0.03, 13.146], [5.527, 0.226, 22.726], [2.744, 0.255, 20.36], [2.762, 8.982, 24.483], [8.047, 7.224, 22.532], [6.766, 10.49, 18.828], [7.04, 8.898, 20.813], [0.281, 1.972, 18.948], [8.05, 3.725, 22.533], [9.136, 2.256, 19.979], [4.055, 3.725, 24.114], [6.639, 5.478, 23.017], [4.678, 7.003, 19.666], [0.437, 5.828, 19.269], [5.522, 7.226, 22.724], [10.456, 1.974, 24.534], [10.455, 8.976, 24.536], [0.596, 4.775, 16.057], [9.689, 7.62, 19.44], [7.888, 3.784, 20.436], [6.814, 2.059, 20.911], [1.925, 5.562, 20.877], [2.802, 0.226, 22.525], [5.203, 8.974, 24.539], [1.661, 9.034, 20.943], [9.307, 3.725, 24.114], [4.37, 6.898, 17.153], [1.388, 5.479, 23.012], [1.459, 1.905, 20.849], [9.877, 0.713, 17.664], [3.358, 1.442, 16.138], [1.392, 1.977, 23.011], [0.271, 7.228, 22.721], [4.36, 4.344, 19.279], [6.642, 1.975, 23.019], [3.871, 1.842, 19.911], [1.692, 0.319, 18.582], [5.536, 8.852, 18.927], [8.003, 7.079, 20.335], [5.527, 3.726, 22.727], [6.758, 5.465, 20.853], [1.391, 8.978, 23.009], [0.276, 0.227, 22.72], [10.454, 5.476, 24.536], [5.2, 5.476, 24.54], [1.732, 7.309, 18.946], [2.875, 3.583, 20.342], [9.305, 7.226, 24.113], [8.053, 0.219, 22.533], [9.304, 5.287, 20.387], [9.926, 3.338, 17.431], [10.424, 5.979, 17.369], [7.955, 0.365, 20.388], [2.8, 3.728, 22.53], [9.31, 0.223, 24.113], [8.013, 5.478, 24.487], [8.016, 1.978, 24.488], [10.471, 9.221, 18.382], [2.76, 5.481, 24.483], [1.276, 3.813, 19.128], [7.422, 4.198, 18.42], [6.64, 8.976, 23.017], [2.795, 7.235, 22.528], [0.274, 3.728, 22.721], [2.763, 1.978, 24.482], [4.052, 7.227, 24.112], [5.204, 1.975, 24.54], [2.933, 7.467, 20.461], [4.176, 9.322, 20.332], [8.013, 8.975, 24.49], [5.49, 5.624, 18.322], [8.28, 5.25, 14.046], [2.706, 9.987, 16.427], [9.755, 10.257, 19.969], [9.197, 9.055, 16.765], [7.981, 0.279, 11.449], [1.981, 6.364, 15.619], [4.167, 1.823, 12.765], [0.0, 8.05, 14.911], [6.767, 10.19, 15.977], [0.542, 1.168, 13.633], [1.473, 0.012, 14.972], [1.335, 2.713, 14.741], [8.6, 4.649, 12.254], [6.906, 7.225, 18.612], [4.228, 9.838, 17.651], [1.928, 9.325, 10.487], [10.062, 2.492, 12.468], [6.01, 8.561, 14.538], [8.445, 0.351, 16.327], [5.299, 1.799, 17.847], [6.392, 4.509, 14.042], [9.294, 0.961, 14.821]]}, "structure_after_r2SCAN": {"cell_angstrom": [10.5, 10.5, 30.0], "elements": "O Si Si Si O O O Si O O O Si Si O Si O Si Si Si O Si O O Si O O O Si Si O O O O O Si O O Si O O Si O O O O Si O O Si O O O O Si O Si O O O Si Si O O Si O O O O O O O O Hf O O Hf O O O O Hf O O Hf Hf O Hf O O O Hf O Hf O O O O O Hf O Hf O O O Hf O O Hf O O Hf Hf O O Hf O O O O Hf Hf O O O O Hf O Hf O O Hf O O O Hf O O O Hf O Hf O O Hf Ta Ta O O O O Sr Sr O Ta O O O O O O O Sr Ta Sr O O", "tags": "1110001111100100011011100101100111000101100000110010101100000111001000012121221112122112221111122121211122121111212222112211112222121122222211211111111111111111111111", "positions_angstrom": [[3.937, 7.483, 10.16], [5.064, 6.302, 9.758], [7.32, 8.056, 10.299], [1.159, 3.825, 6.249], [6.919, 7.622, 6.265], [6.469, 1.469, 6.486], [10.205, 4.247, 10.235], [9.155, 3.636, 11.35], [7.408, 2.772, 16.786], [10.247, 0.408, 10.663], [4.068, 9.976, 11.45], [8.874, 3.632, 6.574], [10.361, 4.846, 8.75], [3.495, 8.885, 15.084], [3.841, 4.795, 6.053], [1.033, 4.197, 7.836], [7.846, 0.888, 7.163], [7.433, 1.404, 10.192], [5.642, 10.426, 11.53], [4.77, 3.497, 5.654], [9.231, 9.988, 11.588], [7.75, 7.335, 13.892], [7.798, 5.331, 15.94], [8.081, 8.376, 7.148], [1.217, 0.791, 8.486], [9.989, 10.035, 12.992], [1.856, 8.238, 7.666], [2.537, 3.199, 15.411], [3.466, 9.076, 10.272], [8.982, 2.022, 6.868], [10.392, 9.069, 9.118], [4.344, 6.481, 14.574], [6.474, 6.644, 10.577], [6.234, 9.145, 10.756], [2.26, 1.358, 7.383], [3.602, 4.779, 7.652], [3.718, 9.927, 8.876], [0.809, 10.251, 9.676], [2.317, 4.683, 5.46], [8.015, 2.878, 10.411], [3.315, 7.305, 15.567], [7.567, 8.204, 8.708], [1.594, 2.268, 6.234], [10.159, 4.002, 5.623], [4.715, 6.122, 5.731], [6.066, 3.047, 6.537], [5.126, 4.889, 16.571], [5.812, 1.296, 10.549], [0.318, 7.854, 8.142], [0.245, 6.421, 8.916], [1.358, 9.727, 16.95], [8.157, 9.908, 6.607], [3.783, 3.859, 14.507], [4.162, 3.597, 8.594], [9.924, 5.589, 14.496], [4.942, 4.993, 14.977], [7.372, 3.883, 6.012], [3.384, 2.216, 8.195], [7.768, 0.681, 8.749], [3.17, 9.232, 7.5], [5.41, 7.195, 6.741], [4.463, 4.69, 9.925], [8.67, 8.483, 11.146], [7.94, 4.261, 17.134], [5.585, 6.609, 8.256], [2.811, 0.039, 6.606], [1.967, 1.582, 12.236], [9.612, 7.793, 7.021], [8.996, 4.578, 7.897], [4.389, 8.449, 6.809], [5.712, 3.369, 8.109], [2.07, 4.198, 16.563], [3.722, 1.124, 24.147], [5.735, 0.35, 13.054], [5.194, 1.125, 22.762], [2.464, 1.16, 20.47], [2.429, 9.882, 24.519], [7.714, 8.123, 22.568], [6.431, 11.376, 18.862], [6.709, 9.74, 20.831], [-0.014, 2.811, 18.982], [7.718, 4.624, 22.569], [8.815, 3.079, 20.0], [3.722, 4.625, 24.15], [6.306, 6.377, 23.053], [4.293, 7.836, 19.534], [0.123, 6.722, 19.252], [5.189, 8.126, 22.76], [10.123, 2.874, 24.57], [10.122, 9.876, 24.572], [0.435, 5.337, 16.178], [9.388, 8.428, 19.449], [7.567, 4.614, 20.463], [6.48, 2.933, 20.954], [1.588, 6.462, 20.848], [2.469, 1.126, 22.561], [4.87, 9.873, 24.575], [1.341, 9.921, 20.999], [8.974, 4.624, 24.15], [4.023, 7.284, 17.006], [1.056, 6.379, 23.048], [1.145, 2.855, 20.909], [9.701, 1.539, 17.679], [3.219, 1.85, 16.024], [1.059, 2.876, 23.046], [-0.062, 8.128, 22.757], [4.052, 5.169, 19.312], [6.309, 2.875, 23.055], [3.544, 2.737, 19.935], [1.328, 1.177, 18.846], [5.308, 9.659, 18.982], [7.709, 7.918, 20.366], [5.194, 4.626, 22.763], [6.452, 6.323, 20.878], [1.058, 9.877, 23.045], [-0.057, 1.126, 22.756], [10.121, 6.376, 24.572], [4.867, 6.376, 24.576], [1.35, 8.313, 18.985], [2.531, 4.467, 20.363], [8.972, 8.125, 24.149], [7.72, 1.119, 22.569], [8.984, 6.108, 20.326], [9.567, 4.158, 17.414], [10.334, 6.784, 17.293], [7.63, 1.225, 20.411], [2.467, 4.627, 22.566], [8.977, 1.122, 24.149], [7.68, 6.377, 24.523], [7.683, 2.877, 24.524], [10.383, 10.054, 18.521], [2.427, 6.381, 24.519], [1.001, 4.683, 19.041], [7.045, 4.847, 18.436], [6.308, 9.875, 23.053], [2.462, 8.134, 22.563], [-0.058, 4.627, 22.757], [2.43, 2.878, 24.518], [3.719, 8.127, 24.148], [4.871, 2.875, 24.575], [2.618, 8.371, 20.47], [3.847, 10.183, 20.279], [7.68, 9.874, 24.526], [5.185, 6.358, 18.311], [8.055, 5.57, 14.006], [2.772, 10.401, 16.091], [9.374, 11.033, 19.977], [9.168, 9.777, 16.89], [7.921, 0.447, 11.423], [1.794, 6.82, 15.434], [4.211, 2.309, 12.578], [-0.136, 8.619, 15.094], [6.804, 10.692, 15.879], [0.566, 1.437, 13.373], [1.584, 0.244, 14.573], [1.25, 2.931, 14.483], [8.453, 4.792, 12.248], [6.604, 8.0, 18.639], [4.172, 10.31, 17.449], [1.887, 9.333, 10.479], [9.881, 2.596, 12.328], [6.02, 8.989, 14.573], [8.394, 1.016, 16.281], [5.001, 2.646, 17.885], [6.195, 4.725, 13.982], [9.367, 1.368, 14.786]]}, "run_times": ["melt and quench of 2 cells with the learned potential PET-MAD, 64 runs (166 atoms): 3,141 to 6,192 s each on 4 vCPUs (AMD EPYC).", "r²SCAN relaxation, 128 runs (166 atoms): 117 to 1,399 s each on 16 vCPUs (AMD EPYC, Intel Xeon).", "HSE06 single point, 4 runs (166 atoms): 472 to 750 s each on 16 vCPUs (AMD EPYC, Intel Xeon)."]}